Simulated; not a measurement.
{"formula": "IrIn3", "space_group": "Pnma", "property": "pair of antisites", "of": {"defect": "In and Ir on each other's sites", "charge": 0}, "method": {"name": "r²SCAN supercell, relaxed in a fixed cell", "program": "dft", "known_error": "It wasn't checked against measurement; in seven tests a larger cell changed it by up to 0.34 eV, and may change it by more where the two atoms aren't neighbours or leave their sites."}, "notes": ["Two nearby atoms of unlike elements, from among In and Ir, were exchanged in a supercell of 64 atoms that repeats every 11.2 Å, and all atoms were relaxed in the fixed cell.", "An element's sites are numbered in the order in which the structure lists them.", "The values leave out spin–orbit coupling."], "structure": {"cell": {"a": 7.494, "b": 8.349, "c": 5.345}, "sites": [["Ir", "4c", 0.1281, 0.25, 0.0624], ["In", "4c", 0.4914, 0.25, 0.918], ["In", "8d", 0.1686, 0.5537, 0.8634]], "relaxed_in": "r²SCAN", "starting_structure": "a calculated one from the Materials Project"}, "values": {"energy_to_exchange_two_nearby_atoms_eV": 2.57}, "ground_state": {"method": "r²SCAN", "program": "dft", "energy_above_hull_meV_per_atom": 0, "magnetic_order": "none"}, "notes_on_the_results": {"notes": ["The cheapest pair that stays exchanged is In2–Ir (2.79 Å), whose exchange takes 2.57 eV.", "The mean distance to the atoms that were nearest to each site goes from 2.92 to 2.88 Å with Ir on In2's site (2 Ir and 4 In, which end at 2.70 to 3.36 Å) and from 2.80 to 3.01 Å with In on Ir's site (8 In and 1 Ir, which end at 2.75 to 3.58 Å). The only distance that shortens by 0.4 Å or more, to under 3.6 Å, is In–Ir, from 3.52 to 2.86 Å.", "A learned potential (PET-OMat) gave DFT its first guesses, and found no other low minimum by pushing the atoms around this pair, leaving aside any in which it goes back. Also relaxed: In2–Ir (2.76 Å), 0.01 eV higher; In2–Ir (2.77 Å), 0.07 eV higher; In1–Ir (2.96 Å), 0.44 eV higher; In1–Ir (2.76 Å), 0.53 eV higher. In1–Ir (2.83 Å) doesn't count, since on relaxing one of the two atoms goes back to its own site."]}, "run_times": {"this_property": ["The learned potential PET-OMat, relaxations of a supercell with an antisite pair (64 atoms, 6 defect positions): 39 s on 16 vCPUs (AMD EPYC).", "r²SCAN relaxation in a fixed cell, 7 runs (64 atoms, 16 k-points): from 8.3 min (5 steps) to 31 min (15 steps) on 16 vCPUs (AMD EPYC), summing to 1.9 h.", "r²SCAN single point, 13 runs: from 14 s (16 atoms, 500 k-points) to 9.3 min (64 atoms, 16 k-points, spin-polarised) on 16 vCPUs, summing to 84 min.", "r²SCAN single point (16 atoms, 64 k-points): 11 s on 4 vCPUs (AMD EPYC).", "r²SCAN single point, 3 runs (64 atoms, 5×5×5 k-mesh): 9.6 to 11 min each on 32 vCPUs (AMD EPYC), summing to 31 min.", "Together these used 70 vCPU-hours.", "Its runs, timed or not, include those on the perfect crystal."]}}